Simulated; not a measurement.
{"film": "amorphous In–Ga–Zn oxide (In:Ga:Zn = 2:3:1)", "defect": "an oxygen vacancy", "method": "Plane-wave PAW DFT in VASP 6.6.1, with the potentials In_d, Ga_d_GW, Zn, O and H, at 450 eV, in a periodic amorphous cell of about 72 metal atoms, made self-consistent at the one k-point (¼, ¼, ¼). Each run begins with a rough one in PBEsol, which in a charged cell gives a BRMIX warning, as it starts from neutral atoms. Every run is a single point at a structure that r²SCAN relaxed in our DFT code, in a cell that a learned potential had quenched. A defect's structure is a minimum from a search about one site. It needn't be the lowest there, nor its charge the stable one. The cell has one defect for about 100 O, and a uniform background cancels any charge. Its O are matched to the perfect film's by the least movement, which also names any vacant site, and a distance from the defect is from the nearest of that site and its H. r²SCAN and LAK are meta-GGAs, and HSE06 is a screened hybrid. A hyperfine coupling, as ESR or ENDOR sees it, is between the cell's one unpaired electron and a nucleus, with the atoms at rest, scalar relativity and no spin–orbit coupling. It has an isotropic (Fermi contact) part and a dipolar one, and its principal values include both. The core's polarisation is included for O, and left out for the metals. The nuclear g-factors are 5.586 for ¹H, −0.758 for ¹⁷O, 1.231 for ¹¹⁵In, 1.344 for ⁶⁹Ga and 0.350 for ⁶⁷Zn, from PySCF's table. An atom's spin is that within its own sphere, so the atoms' spins add up to less than one, and H's small sphere holds only about 37% of a neutral H atom's. The spread is the share of the atoms over which the spin lies, by the participation ratio of their spins' sizes. The pattern's standard deviation is that in field of all the ESR lines together, resolved splittings included, from the couplings of all the cell's In, Ga and H, taken as those isotopes, over all directions, at a g of 2 and in a much greater field. It isn't one line's width, and where one nucleus gives most of it, ESR may see separate lines. In, Ga and Zn count as bonded to O within 2.65, 2.35 and 2.5 Å, and to H within 2.45, 2.2 and 2.25, and H to O within 1.3.", "film's_making": "The film is modelled by 8 cubic, periodic and stoichiometric cells of 174 atoms, with no surface and no hydrogen of their own. A learned potential cooled each from a melt, at 10 K/ps from 1,900 to 700 K, at no pressure. r²SCAN relaxed the cells to zero pressure, though a cube keeps a shear stress of about 1 GPa, and aged them: it put a vacancy (neutral, and +2) or a proton at each O, or a hydride beside each metal atom, relaxed, undid that and relaxed again, and kept any form that was over 0.04 eV lower with no O–O or metal–metal bond. A wider search can still find lower ones. A sputtered or ALD film isn't made so, and its structure may differ.", "known_errors": "Such a form is almost never the stable one, and many sites have none. Of about 2,100, 99% lay over the mean of the two neighbouring charges in HSE06, and a neutral H atom by 1.7 to 3.2 eV. In eight small radicals in r²SCAN, each element's largest principal values were on average within 3% of those of PySCF with all electrons. In another, whose spin lies in a p orbital of O, r²SCAN's isotropic part there was 50% too large, and HSE06's 4%. At a Zn with spin in its d shell, the core's term that is left out can exceed the isotropic coupling. In six defects' cells in r²SCAN, four k-points moved the largest isotropic coupling by at most 3%, though in three the gap closed, so a larger cell, which wasn't tried, might not hold the electron so. LAK's and HSE06's values are at r²SCAN's structure, and would differ at their own. No second code has repeated a film.", "lab_check": "Against the largest principal values at ten nuclei, of interstitial Zn in ZnSe, H in CaF₂, muonium in MgO and the radicals ZnH, GaO and InO, HSE06's median miss was 5%, with eight within 30%, which passes our bars of 15% and three quarters. r²SCAN's was 5%, and LAK's 6%. But the only Ga and In among them, in GaO and InO, were 46 and 68% too small in HSE06, 30 and 44% in r²SCAN, and 10 and 12% in LAK. We found no measured coupling of a vacancy, or in a film.", "series": "Hyperfine couplings: oxygen vacancies in amorphous In–Ga–Zn oxide (In:Ga:Zn = 2:3:1)", "cell": {"name": "cell 3, site 101", "atoms_with_no_defect": "In24 Ga36 Zn12 O102", "side_Å": 12.95, "film's_density_g/cm³": 5.81}, "charge": "+1", "metals_about_the_vacant_site_in_the_perfect_film": "Ga2Zn", "atoms_within_4_Å_of_the_defect_or_described_below,_by_their_numbers_in_this_cell,_xyz_in_Å": "the vacant site: 0.00 0.00 0.00; O 107: -1.66 0.15 0.66; Ga 32: -0.15 0.13 1.83; Zn 66: -1.47 -1.16 -1.03; Ga 52: 1.78 -0.45 -1.18; O 80: 0.68 -1.53 1.79; O 78: -0.71 -0.27 -2.61; Zn 68: -1.50 2.28 -0.36; O 90: 0.73 1.67 2.19; O 142: 0.27 2.76 -0.79; O 119: -0.30 -2.79 -0.77; O 163: 2.93 -1.24 0.08; Ga 25: -0.22 -3.02 1.06; O 81: 2.25 1.14 -2.06; Ga 28: 2.54 -1.60 1.86; O 140: -2.67 1.56 -1.72; Ga 56: -2.77 -0.03 2.22; O 159: 1.76 -1.69 -2.60; O 104: -1.24 -0.12 3.36; O 73: -2.06 -2.90 1.11; In 13: 1.03 3.65 0.91; Ga 40: -1.86 1.02 -3.31; Ga 45: 0.45 -1.11 -3.80; In 1: 4.91 -1.79 -0.45; In 9: 3.84 -2.38 -3.57", "about_this_form": ["In r²SCAN this form's highest filled level lies over the conduction edge or within 0.6 eV of it, so in a larger cell the band may take its electrons."], "electrons": "one more than O²⁻, OH⁻, H⁻ and H₂ need", "spin's_spread": {"r²SCAN": 0.036, "LAK": 0.033, "HSE06": 0.028}, "atom_with_the_most_spin_in_its_sphere": {"r²SCAN": "Ga 52", "LAK": "Ga 52", "HSE06": "Ga 52"}, "nuclei,_which_are_any_H_and_the_atoms_with_the_most_spin_or_contact_density": [{"nucleus": "⁶⁹Ga of atom 52", "neighbours": "O at 1.88, 1.88 and 1.88 Å; nearest metal Ga at 3.01 Å", "from_the_defect_Å": 2.19, "in_the_perfect_film": "O at 1.87, 1.87, 1.88 and 1.89 Å; nearest metal Ga at 3.06 Å", "moved_from_there_Å": 0.33, "spin_in_s,_p_and_d": {"r²SCAN": "0.134 0.092 0.005", "LAK": "0.141 0.094 0.004", "HSE06": "0.144 0.097 0.008"}, "isotropic_coupling_MHz": {"r²SCAN": 2655, "LAK": 2835, "HSE06": 2811}, "principal_values_MHz": {"r²SCAN": [2595, 2597, 2772], "LAK": [2769, 2770, 2966], "HSE06": [2748, 2749, 2937]}}, {"nucleus": "¹⁷O of atom 81", "neighbours_(and_how_many_O_each_metal_has)": "Ga at 1.86 Å (4 O), Ga at 1.88 Å (3 O), In at 2.27 Å (6 O)", "from_the_defect_Å": 3.26, "in_the_perfect_film": "Ga at 1.85 Å (4 O), Ga at 1.87 Å (4 O), In at 2.27 Å (6 O)", "moved_from_there_Å": 0.22, "spin_in_s,_p_and_d": {"r²SCAN": "0.007 0.046 0.000", "LAK": "0.007 0.052 0.000", "HSE06": "0.008 0.047 0.000"}, "isotropic_coupling_MHz": {"r²SCAN": -65.3, "LAK": -66.8, "HSE06": -69.0}, "principal_values_MHz": {"r²SCAN": [-55.8, -56.0, -84.0], "LAK": [-56.8, -57.2, -86.3], "HSE06": [-59.0, -59.4, -88.5]}}, {"nucleus": "¹⁷O of atom 163", "neighbours_(and_how_many_O_each_metal_has)": "Ga at 1.85 Å (4 O), Ga at 1.88 Å (3 O), In at 2.12 Å (5 O)", "from_the_defect_Å": 3.18, "in_the_perfect_film": "Ga at 1.87 Å (4 O), Ga at 1.89 Å (4 O), In at 2.11 Å (5 O)", "moved_from_there_Å": 0.24, "spin_in_s,_p_and_d": {"r²SCAN": "0.010 0.038 0.000", "LAK": "0.010 0.044 0.000", "HSE06": "0.010 0.038 0.000"}, "isotropic_coupling_MHz": {"r²SCAN": -89, "LAK": -90, "HSE06": -94}, "principal_values_MHz": {"r²SCAN": [-81, -81, -104], "LAK": [-82, -82, -107], "HSE06": [-86, -87, -111]}}, {"nucleus": "¹¹⁵In of atom 1", "neighbours": "O at 2.06, 2.10, 2.10, 2.12 and 2.27 Å; nearest metal Zn at 2.99 Å", "from_the_defect_Å": 5.24, "in_the_perfect_film": "O at 2.05, 2.11, 2.11, 2.13 and 2.23 Å; nearest metal Zn at 3.03 Å", "moved_from_there_Å": 0.23, "spin_in_s,_p_and_d": {"r²SCAN": "0.005 0.003 0.001", "LAK": "0.005 0.003 0.001", "HSE06": "0.006 0.003 0.001"}, "isotropic_coupling_MHz": {"r²SCAN": 167, "LAK": 142, "HSE06": 153}, "principal_values_MHz": {"r²SCAN": [163, 163, 176], "LAK": [138, 138, 152], "HSE06": [148, 148, 162]}}, {"nucleus": "⁶⁹Ga of atom 32", "neighbours": "O at 1.80, 1.85, 1.90 and 1.92 Å; nearest metal Ga at 2.65 Å", "from_the_defect_Å": 1.84, "in_the_perfect_film": "O at 1.82, 1.82, 1.85 and 1.89 Å; nearest metal Ga at 3.02 Å", "moved_from_there_Å": 0.17, "spin_in_s,_p_and_d": {"r²SCAN": "0.004 0.003 0.002", "LAK": "0.003 0.001 0.003", "HSE06": "0.004 0.003 0.003"}, "isotropic_coupling_MHz": {"r²SCAN": 82.5, "LAK": 66.4, "HSE06": 71.5}, "principal_values_MHz": {"r²SCAN": [78.2, 79.2, 90.1], "LAK": [61.9, 63.2, 74.2], "HSE06": [66.7, 67.7, 80.2]}}, {"nucleus": "¹¹⁵In of atom 9", "neighbours": "O at 2.07, 2.09, 2.10, 2.14 and 2.39 Å; nearest metal Ga at 3.28 Å", "from_the_defect_Å": 5.76, "in_the_perfect_film": "O at 2.05, 2.08, 2.10 and 2.14 Å; nearest metal Ga at 3.24 Å", "moved_from_there_Å": 0.16, "spin_in_s,_p_and_d": {"r²SCAN": "0.003 0.000 0.000", "LAK": "0.002 0.000 0.000", "HSE06": "0.002 0.001 0.000"}, "isotropic_coupling_MHz": {"r²SCAN": 78.9, "LAK": 58.5, "HSE06": 65.7}, "principal_values_MHz": {"r²SCAN": [77.9, 78.2, 80.7], "LAK": [57.4, 57.7, 60.5], "HSE06": [64.5, 64.8, 67.8]}}], "ESR_pattern's_standard_deviation_mT": {"whole": {"r²SCAN": 108.9, "LAK": 114.9, "HSE06": 114.2}, "without_the_nucleus_that_adds_most": {"r²SCAN": 24.5, "LAK": 19.2, "HSE06": 20.7}}, "run_times": ["r²SCAN single point with spin, and hyperfine couplings, in VASP (173 atoms): 1,535 s on 16 vCPUs (Intel Xeon).", "LAK single point with spin, and hyperfine couplings, in VASP (173 atoms): 2,803 s on 16 vCPUs (AMD EPYC).", "HSE06 single point with spin, and hyperfine couplings, in VASP (173 atoms): 2,687 s on 32 vCPUs (Intel Xeon)."]}